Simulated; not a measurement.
{"material": "amorphous Ga₀.₇Si₀.₃O₁.₆₅ on 4H-SiC", "family": "amorphous insulators on GaN and silicon carbide", "design": {"channel": "4H-SiC", "host": "Ga", "guest": "Si", "share": 0.3, "nitrogen": 0}, "what": "one periodic stack of amorphous Ga₀.₇Si₀.₃O₁.₆₅ and 4H-SiC(0001), with two interfaces", "formula": "Ga30C120H24O83Si133", "method": "Quenched from the melt with the learned potential PET-MAD, and partly relaxed in r²SCAN with the channel's inner planes held. The barriers use this stack's line-up, HSE06 edges for the channel, and dielectric-dependent PBE0 edges for the vibrating glass. The channel is two mirrored halves, whose backs are capped with hydrogen and face each other across a gap.", "check_against_measurements": {"summary": "Barriers for holes were compared with 18 photoemission values from three groups, mostly of simple oxides on GaN. A change of insulator within one group's values was 0.63 eV off, against 1.03 eV for predicting no change, but among the metal oxides alone it was hardly better than predicting no change. Barriers for electrons failed the same check (1.6 eV off, no better than no change), and oxynitrides, the interface's own dipole and the other properties are unchecked.", "properties": {"barrier for holes": {"bar": "missed, with an error in a change of 0.63 eV, where 0.5 was allowed and predicting no change gives 1.03", "least_change_taken_as_resolved": "0.65 eV"}}, "failed": {"barrier for electrons": "an error in a change of 1.63 eV, against a bar of 0.50 and 1.60 for predicting no change"}}, "known_limit": "Against 12 measured cases on GaN and SiC, ten of this method's conduction edges were within about 0.8 eV, as often high as low. MgO's was about 3 eV too low, and that of an oxide of Al and Ti 1.5 eV too high. So a change in the barrier for electrons between insulators was no better than predicting none.", "caveats": ["By our own rule, a cell is partly crystallised if its cations' strongest Bragg peak is over half a perfect crystal's. Glassy ones have 0.15 to 0.4 of it, and some lie between.", "The hybrid's gaps of these glasses can miss those of real films by about 2 eV either way. Silica's is 9.9 eV against a measured 8.9 (Afanas'ev and Stesmans, 2000), and MgO's barriers on GaN are 2.3 eV for holes and 0.1 for electrons, against a measured 1.2 and 2.8 (Supardan and colleagues, 2019)."], "quench_ps": 14.1, "partly_crystallised": false, "strongest_bragg_peak_of_the_cations": 0.216, "barriers_ev": {"electrons": -0.331, "holes": 3.225}, "r2scan_gap_at_one_k_point_ev": 1.865, "largest_force_left_ev_angstrom": 0.025, "structure_from_learned_potential": {"lattice_angstrom": [[9.228, 5.328, 0.0], [-9.228, 5.328, 0.0], [0.0, 0.0, 46.642]], "sites_fractional": [["Si", 0.0009, 0.5043, 0.5868], ["Si", 0.163, 0.8327, 0.5902], ["Si", 0.9979, 0.0022, 0.5869], ["Si", 0.1617, 0.336, 0.5863], ["Si", 0.3354, 0.6703, 0.5885], ["Si", 0.3258, 0.1774, 0.5903], ["Si", 0.5052, 0.5042, 0.5865], ["Si", 0.6692, 0.8369, 0.5889], ["Si", 0.5037, 0.0093, 0.5896], ["Si", 0.6671, 0.3358, 0.5861], ["Si", 0.8329, 0.6695, 0.5863], ["Si", 0.8331, 0.1722, 0.5876], ["C", 0.1693, 0.6709, 0.5747], ["C", 0.3308, 0.0058, 0.578], ["C", 0.1628, 0.1692, 0.5735], ["C", 0.3354, 0.5026, 0.5746], ["C", 0.5024, 0.8391, 0.5757], ["C", 0.4978, 0.3345, 0.5745], ["C", 0.6681, 0.6716, 0.5735], ["C", 0.8313, 0.0027, 0.5744], ["C", 0.6662, 0.17, 0.5734], ["C", 0.8336, 0.5038, 0.5732], ["C", 0.0001, 0.835, 0.5741], ["C", 0.9987, 0.3379, 0.5731], ["Si", 0.1674, 0.6677, 0.5341], ["Si", 0.3326, 0.0013, 0.5352], ["Si", 0.1662, 0.1668, 0.5335], ["Si", 0.3337, 0.5006, 0.5338], ["Si", 0.5007, 0.8348, 0.5345], ["Si", 0.4989, 0.3328, 0.5338], ["Si", 0.667, 0.6678, 0.5333], ["Si", 0.8324, 0.0001, 0.5339], ["Si", 0.6664, 0.1667, 0.5335], ["Si", 0.8335, 0.5007, 0.5332], ["Si", 0.0003, 0.8333, 0.5337], ["Si", 0.9996, 0.334, 0.5332], ["C", 0.1667, 0.5, 0.5202], ["C", 0.3333, 0.8333, 0.5202], ["C", 0.1667, 1.0, 0.5202], ["C", 0.3333, 0.3333, 0.5202], ["C", 0.5, 0.6667, 0.5202], ["C", 0.5, 0.1667, 0.5202], ["C", 0.6667, 0.5, 0.5202], ["C", 0.8333, 0.8333, 0.5202], ["C", 0.6667, 1.0, 0.5202], ["C", 0.8333, 0.3333, 0.5202], ["C", 0.0, 0.6667, 0.5202], ["C", 0.0, 0.1667, 0.5202], ["Si", 0.1667, 0.5, 0.4796], ["Si", 0.3333, 0.8333, 0.4796], ["Si", 0.1667, 1.0, 0.4796], ["Si", 0.3333, 0.3333, 0.4796], ["Si", 0.5, 0.6667, 0.4796], ["Si", 0.5, 0.1667, 0.4796], ["Si", 0.6667, 0.5, 0.4796], ["Si", 0.8333, 0.8333, 0.4796], ["Si", 0.6667, 1.0, 0.4796], ["Si", 0.8333, 0.3333, 0.4796], ["Si", 0.0, 0.6667, 0.4796], ["Si", 0.0, 0.1667, 0.4796], ["C", 0.1667, 0.6667, 0.4661], ["C", 0.3333, 0.0, 0.4661], ["C", 0.1667, 0.1667, 0.4661], ["C", 0.3333, 0.5, 0.4661], ["C", 0.5, 0.8333, 0.4661], ["C", 0.5, 0.3333, 0.4661], ["C", 0.6667, 0.6667, 0.4661], ["C", 0.8333, 0.0, 0.4661], ["C", 0.6667, 0.1667, 0.4661], ["C", 0.8333, 0.5, 0.4661], ["C", 0.0, 0.8333, 0.4661], ["C", 0.0, 0.3333, 0.4661], ["Si", 0.1667, 0.6667, 0.4256], ["Si", 0.3333, 0.0, 0.4256], ["Si", 0.1667, 0.1667, 0.4256], ["Si", 0.3333, 0.5, 0.4256], ["Si", 0.5, 0.8333, 0.4256], ["Si", 0.5, 0.3333, 0.4256], ["Si", 0.6667, 0.6667, 0.4256], ["Si", 0.8333, 0.0, 0.4256], ["Si", 0.6667, 0.1667, 0.4256], ["Si", 0.8333, 0.5, 0.4256], ["Si", 0.0, 0.8333, 0.4256], ["Si", 0.0, 0.3333, 0.4256], ["C", 1.0, 0.5, 0.4122], ["C", 0.1667, 0.8333, 0.4122], ["C", 0.0, 0.0, 0.4122], ["C", 0.1667, 0.3333, 0.4122], ["C", 0.3333, 0.6667, 0.4122], ["C", 0.3333, 0.1667, 0.4122], ["C", 0.5, 0.5, 0.4122], ["C", 0.6667, 0.8333, 0.4122], ["C", 0.5, 1.0, 0.4122], ["C", 0.6667, 0.3333, 0.4122], ["C", 0.8333, 0.6667, 0.4122], ["C", 0.8333, 0.1667, 0.4122], ["Si", 1.0, 0.5, 0.3716], ["Si", 0.1667, 0.8333, 0.3716], ["Si", 0.0, 0.0, 0.3716], ["Si", 0.1667, 0.3333, 0.3716], ["Si", 0.3333, 0.6667, 0.3716], ["Si", 0.3333, 0.1667, 0.3716], ["Si", 0.5, 0.5, 0.3716], ["Si", 0.6667, 0.8333, 0.3716], ["Si", 0.5, 1.0, 0.3716], ["Si", 0.6667, 0.3333, 0.3716], ["Si", 0.8333, 0.6667, 0.3716], ["Si", 0.8333, 0.1667, 0.3716], ["C", 0.1667, 0.6667, 0.3581], ["C", 0.3333, 0.0, 0.3581], ["C", 0.1667, 0.1667, 0.3581], ["C", 0.3333, 0.5, 0.3581], ["C", 0.5, 0.8333, 0.3581], ["C", 0.5, 0.3333, 0.3581], ["C", 0.6667, 0.6667, 0.3581], ["C", 0.8333, 0.0, 0.3581], ["C", 0.6667, 0.1667, 0.3581], ["C", 0.8333, 0.5, 0.3581], ["C", 0.0, 0.8333, 0.3581], ["C", 0.0, 0.3333, 0.3581], ["H", 0.1667, 0.6667, 0.3351], ["H", 0.3333, 0.0, 0.3351], ["H", 0.1667, 0.1667, 0.3351], ["H", 0.3333, 0.5, 0.3351], ["H", 0.5, 0.8333, 0.3351], ["H", 0.5, 0.3333, 0.3351], ["H", 0.6667, 0.6667, 0.3351], ["H", 0.8333, 0.0, 0.3351], ["H", 0.6667, 0.1667, 0.3351], ["H", 0.8333, 0.5, 0.3351], ["H", 0.0, 0.8333, 0.3351], ["H", 0.0, 0.3333, 0.3351], ["Si", 0.9982, 0.4978, 0.0002], ["Si", 0.163, 0.8302, 0.9993], ["Si", 0.0014, 0.0068, 0.0018], ["Si", 0.1717, 0.3387, 0.0017], ["Si", 0.3296, 0.6605, 0.9991], ["Si", 0.329, 0.1649, 0.999], ["Si", 0.4997, 0.5036, 1.0], ["Si", 0.6703, 0.8348, 0.9996], ["Si", 0.498, 0.004, 0.9988], ["Si", 0.6666, 0.3301, 0.9991], ["Si", 0.837, 0.6711, 0.9998], ["Si", 0.8336, 0.1666, 0.0006], ["C", 0.1658, 0.666, 0.0132], ["C", 0.3302, 0.9983, 0.0127], ["C", 0.1685, 0.17, 0.0146], ["C", 0.336, 0.5023, 0.0151], ["C", 0.4993, 0.8341, 0.011], ["C", 0.4996, 0.3331, 0.0119], ["C", 0.6689, 0.668, 0.0131], ["C", 0.832, 1.0, 0.0144], ["C", 0.6658, 0.166, 0.0137], ["C", 0.8311, 0.5001, 0.0128], ["C", 0.0012, 0.8368, 0.0137], ["C", 0.0008, 0.3333, 0.0138], ["Si", 0.1668, 0.6666, 0.0536], ["Si", 0.3326, 0.9995, 0.0535], ["Si", 0.1674, 0.1674, 0.0544], ["Si", 0.3338, 0.5005, 0.0546], ["Si", 0.4998, 0.8336, 0.053], ["Si", 0.4999, 0.3332, 0.0532], ["Si", 0.6672, 0.6669, 0.0538], ["Si", 0.8328, 0.9998, 0.0543], ["Si", 0.6663, 0.1664, 0.0539], ["Si", 0.8324, 0.4998, 0.0536], ["Si", 0.0003, 0.8338, 0.054], ["Si", 0.0001, 0.3334, 0.0541], ["C", 0.1667, 0.5, 0.0674], ["C", 0.3333, 0.8333, 0.0674], ["C", 0.1667, 1.0, 0.0674], ["C", 0.3333, 0.3333, 0.0674], ["C", 0.5, 0.6667, 0.0674], ["C", 0.5, 0.1667, 0.0674], ["C", 0.6667, 0.5, 0.0674], ["C", 0.8333, 0.8333, 0.0674], ["C", 0.6667, 1.0, 0.0674], ["C", 0.8333, 0.3333, 0.0674], ["C", 0.0, 0.6667, 0.0674], ["C", 0.0, 0.1667, 0.0674], ["Si", 0.1667, 0.5, 0.108], ["Si", 0.3333, 0.8333, 0.108], ["Si", 0.1667, 1.0, 0.108], ["Si", 0.3333, 0.3333, 0.108], ["Si", 0.5, 0.6667, 0.108], ["Si", 0.5, 0.1667, 0.108], ["Si", 0.6667, 0.5, 0.108], ["Si", 0.8333, 0.8333, 0.108], ["Si", 0.6667, 1.0, 0.108], ["Si", 0.8333, 0.3333, 0.108], ["Si", 0.0, 0.6667, 0.108], ["Si", 0.0, 0.1667, 0.108], ["C", 0.1667, 0.6667, 0.1215], ["C", 0.3333, 0.0, 0.1215], ["C", 0.1667, 0.1667, 0.1215], ["C", 0.3333, 0.5, 0.1215], ["C", 0.5, 0.8333, 0.1215], ["C", 0.5, 0.3333, 0.1215], ["C", 0.6667, 0.6667, 0.1215], ["C", 0.8333, 0.0, 0.1215], ["C", 0.6667, 0.1667, 0.1215], ["C", 0.8333, 0.5, 0.1215], ["C", 0.0, 0.8333, 0.1215], ["C", 0.0, 0.3333, 0.1215], ["Si", 0.1667, 0.6667, 0.162], ["Si", 0.3333, 0.0, 0.162], ["Si", 0.1667, 0.1667, 0.162], ["Si", 0.3333, 0.5, 0.162], ["Si", 0.5, 0.8333, 0.162], ["Si", 0.5, 0.3333, 0.162], ["Si", 0.6667, 0.6667, 0.162], ["Si", 0.8333, 0.0, 0.162], ["Si", 0.6667, 0.1667, 0.162], ["Si", 0.8333, 0.5, 0.162], ["Si", 0.0, 0.8333, 0.162], ["Si", 0.0, 0.3333, 0.162], ["C", 1.0, 0.5, 0.1753], ["C", 0.1667, 0.8333, 0.1753], ["C", 0.0, 0.0, 0.1753], ["C", 0.1667, 0.3333, 0.1753], ["C", 0.3333, 0.6667, 0.1753], ["C", 0.3333, 0.1667, 0.1753], ["C", 0.5, 0.5, 0.1753], ["C", 0.6667, 0.8333, 0.1753], ["C", 0.5, 1.0, 0.1753], ["C", 0.6667, 0.3333, 0.1753], ["C", 0.8333, 0.6667, 0.1753], ["C", 0.8333, 0.1667, 0.1753], ["Si", 1.0, 0.5, 0.2159], ["Si", 0.1667, 0.8333, 0.2159], ["Si", 0.0, 0.0, 0.2159], ["Si", 0.1667, 0.3333, 0.2159], ["Si", 0.3333, 0.6667, 0.2159], ["Si", 0.3333, 0.1667, 0.2159], ["Si", 0.5, 0.5, 0.2159], ["Si", 0.6667, 0.8333, 0.2159], ["Si", 0.5, 1.0, 0.2159], ["Si", 0.6667, 0.3333, 0.2159], ["Si", 0.8333, 0.6667, 0.2159], ["Si", 0.8333, 0.1667, 0.2159], ["C", 0.1667, 0.6667, 0.2295], ["C", 0.3333, 0.0, 0.2295], ["C", 0.1667, 0.1667, 0.2295], ["C", 0.3333, 0.5, 0.2295], ["C", 0.5, 0.8333, 0.2295], ["C", 0.5, 0.3333, 0.2295], ["C", 0.6667, 0.6667, 0.2295], ["C", 0.8333, 0.0, 0.2295], ["C", 0.6667, 0.1667, 0.2295], ["C", 0.8333, 0.5, 0.2295], ["C", 0.0, 0.8333, 0.2295], ["C", 0.0, 0.3333, 0.2295], ["H", 0.1667, 0.6667, 0.2524], ["H", 0.3333, 0.0, 0.2524], ["H", 0.1667, 0.1667, 0.2524], ["H", 0.3333, 0.5, 0.2524], ["H", 0.5, 0.8333, 0.2524], ["H", 0.5, 0.3333, 0.2524], ["H", 0.6667, 0.6667, 0.2524], ["H", 0.8333, 0.0, 0.2524], ["H", 0.6667, 0.1667, 0.2524], ["H", 0.8333, 0.5, 0.2524], ["H", 0.0, 0.8333, 0.2524], ["H", 0.0, 0.3333, 0.2524], ["O", 0.7529, 0.2954, 0.8229], ["Si", 0.2251, 0.2815, 0.6445], ["O", 0.1297, 0.2097, 0.7576], ["O", 0.0032, 0.0568, 0.8646], ["Ga", 0.8571, 0.8877, 0.6462], ["Ga", 0.4743, 0.6386, 0.6419], ["Si", 0.768, 0.4443, 0.8345], ["O", 0.8768, 0.7617, 0.8704], ["Ga", 0.3679, 0.5104, 0.8575], ["O", 0.4835, 0.5477, 0.7335], ["O", 0.1493, 0.3348, 0.6211], ["Ga", 0.4598, 0.48, 0.6932], ["O", 0.7694, 0.9165, 0.9121], ["Si", 0.1655, 0.2831, 0.7905], ["O", 0.8271, 0.6657, 0.6228], ["O", 0.6391, 0.4628, 0.8201], ["Si", 0.5354, 0.08, 0.6573], ["Ga", 0.8629, 0.3389, 0.6446], ["Ga", 0.9962, 0.979, 0.8298], ["Si", 0.3195, 0.5099, 0.9413], ["O", 0.3481, 0.3468, 0.7888], ["O", 0.6073, 0.9584, 0.8092], ["O", 0.6623, 0.3063, 0.9638], ["O", 0.3258, 0.3584, 0.924], ["O", 0.4359, 0.1166, 0.8187], ["O", 0.6526, 0.1286, 0.7619], ["O", 0.5529, 0.6849, 0.6782], ["O", 0.3135, 0.6296, 0.9651], ["Si", 0.0354, 0.8603, 0.7031], ["Ga", 0.7166, 0.2584, 0.8909], ["O", 0.745, 0.4282, 0.8709], ["O", 0.8211, 0.9974, 0.6745], ["O", 0.5247, 0.0297, 0.624], ["O", 0.0901, 0.8922, 0.8071], ["O", 0.1092, 0.1701, 0.6687], ["O", 0.8293, 0.1602, 0.9659], ["O", 0.6005, 0.4439, 0.6798], ["Ga", 0.6113, 0.1119, 0.8279], ["O", 0.9253, 0.5827, 0.8319], ["O", 0.5277, 0.1798, 0.7176], ["O", 0.3462, 0.6668, 0.7594], ["O", 0.5296, 0.2968, 0.7657], ["O", 0.0331, 0.16, 0.9192], ["O", 0.2397, 0.7597, 0.8073], ["Ga", 0.9885, 0.6709, 0.6444], ["O", 0.6703, 0.5645, 0.9167], ["Si", 0.4982, 0.6974, 0.7477], ["Ga", 0.2884, 0.953, 0.7977], ["Ga", 0.4019, 0.3545, 0.7496], ["O", 0.8556, 0.9987, 0.7649], ["O", 0.8546, 0.6919, 0.9643], ["O", 0.0212, 0.8937, 0.9236], ["O", 0.9963, 0.0002, 0.6214], ["O", 0.9899, 0.952, 0.7251], ["Si", 0.9864, 0.0848, 0.7408], ["O", 0.9889, 0.7067, 0.7177], ["O", 0.468, 0.4255, 0.8681], ["O", 0.5307, 0.5176, 0.6222], ["Si", 0.9999, 0.762, 0.9431], ["Si", 0.5815, 0.1654, 0.9422], ["O", 0.5115, 0.9427, 0.6761], ["O", 0.996, 0.6025, 0.7691], ["O", 0.5502, 0.2493, 0.9141], ["O", 0.9941, 0.5078, 0.6219], ["Ga", 0.8585, 0.0366, 0.944], ["O", 0.6058, 0.7611, 0.7762], ["O", 0.3621, 0.0157, 0.762], ["Ga", 0.4891, 0.3052, 0.8053], ["Si", 0.9632, 0.1694, 0.6817], ["Ga", 0.9343, 0.923, 0.8922], ["Ga", 0.6407, 0.9538, 0.8909], ["O", 0.9821, 0.4897, 0.9663], ["O", 0.1431, 0.813, 0.625], ["O", 0.1947, 0.3518, 0.9667], ["O", 0.9692, 0.6312, 0.9192], ["O", 0.9496, 0.1681, 0.7167], ["O", 0.4184, 0.1296, 0.6623], ["Si", 0.5192, 0.1469, 0.7516], ["Ga", 0.6078, 0.8018, 0.8291], ["O", 0.6436, 0.0986, 0.8666], ["O", 0.5691, 0.8028, 0.8668], ["O", 0.4956, 0.526, 0.9653], ["O", 0.0902, 0.1553, 0.8122], ["O", 0.1392, 0.8111, 0.9641], ["O", 0.8334, 0.1833, 0.6217], ["Ga", 0.7992, 0.8011, 0.779], ["O", 0.6944, 0.8419, 0.9642], ["O", 0.9109, 0.3386, 0.9017], ["O", 0.1722, 0.4773, 0.9213], ["O", 0.8513, 0.5042, 0.6644], ["Ga", 0.4951, 0.398, 0.9054], ["O", 0.4517, 0.634, 0.9204], ["Ga", 0.2857, 0.6162, 0.7966], ["O", 0.3356, 0.4322, 0.6621], ["Ga", 0.182, 0.19, 0.9451], ["O", 0.4924, 0.0273, 0.9637], ["O", 0.6914, 0.2217, 0.6691], ["O", 0.9504, 0.8152, 0.6712], ["Ga", 0.0073, 0.4822, 0.9292], ["O", 0.6745, 0.3439, 0.621], ["O", 0.7897, 0.4414, 0.7299], ["Ga", 0.677, 0.4881, 0.6429], ["Ga", 0.354, 0.1295, 0.6974], ["O", 0.1771, 0.4145, 0.8628], ["O", 0.5912, 0.847, 0.7289], ["O", 0.3133, 0.1561, 0.9643], ["Ga", 0.0834, 0.3157, 0.8942], ["O", 0.8016, 0.8448, 0.8172], ["O", 0.7953, 0.6655, 0.7574], ["O", 0.6743, 0.8204, 0.625], ["O", 0.3458, 0.6687, 0.6233], ["Ga", 0.6673, 0.9731, 0.7697], ["Ga", 0.8202, 0.6054, 0.8911], ["Ga", 0.7072, 0.3612, 0.6963], ["O", 0.0067, 0.0337, 0.9671], ["Ga", 0.038, 0.6905, 0.8035], ["O", 0.2059, 0.951, 0.701], ["Ga", 0.6206, 0.6822, 0.9387], ["Ga", 0.6245, 0.8794, 0.6895], ["O", 0.1507, 0.4236, 0.7947], ["Si", 0.8929, 0.5998, 0.7436], ["O", 0.425, 0.6267, 0.824], ["O", 0.3475, 0.2916, 0.713], ["O", 0.6573, 0.0976, 0.9203], ["O", 0.9719, 0.3147, 0.672], ["O", 0.307, 0.2163, 0.6242]]}, "structure_after_r2scan": {"lattice_angstrom": [[9.228, 5.328, 0.0], [-9.228, 5.328, 0.0], [0.0, 0.0, 46.642]], "sites_fractional": [["Si", 0.0015, 0.5009, 0.5864], ["Si", 0.1634, 0.8297, 0.5899], ["Si", 0.9981, 0.9992, 0.5868], ["Si", 0.1623, 0.3324, 0.5864], ["Si", 0.3353, 0.667, 0.5885], ["Si", 0.3264, 0.1729, 0.5898], ["Si", 0.5046, 0.5002, 0.5862], ["Si", 0.6688, 0.8335, 0.5886], ["Si", 0.504, 0.0055, 0.5891], ["Si", 0.6672, 0.3322, 0.5858], ["Si", 0.8328, 0.6665, 0.5859], ["Si", 0.8333, 0.1682, 0.5871], ["C", 0.1695, 0.6681, 0.5746], ["C", 0.3315, 0.0028, 0.5778], ["C", 0.1631, 0.1662, 0.5735], ["C", 0.335, 0.4995, 0.5746], ["C", 0.5018, 0.8358, 0.5756], ["C", 0.4982, 0.3315, 0.5743], ["C", 0.6677, 0.6682, 0.5734], ["C", 0.8315, 0.9995, 0.5743], ["C", 0.6664, 0.1669, 0.5732], ["C", 0.8339, 0.5011, 0.5732], ["C", 0.0001, 0.8325, 0.5741], ["C", 0.9994, 0.3348, 0.5731], ["Si", 0.1675, 0.6672, 0.534], ["Si", 0.3326, 0.0006, 0.535], ["Si", 0.1661, 0.1663, 0.5335], ["Si", 0.3336, 0.4999, 0.5338], ["Si", 0.5007, 0.8341, 0.5344], ["Si", 0.4989, 0.3323, 0.5336], ["Si", 0.667, 0.6674, 0.5332], ["Si", 0.8324, 0.9996, 0.5338], ["Si", 0.6664, 0.1663, 0.5334], ["Si", 0.8336, 0.5003, 0.5331], ["Si", 0.0002, 0.8329, 0.5337], ["Si", 0.9998, 0.3335, 0.5332], ["C", 0.1667, 0.5, 0.5202], ["C", 0.3333, 0.8333, 0.5202], ["C", 0.1667, 1.0, 0.5202], ["C", 0.3333, 0.3333, 0.5202], ["C", 0.5, 0.6667, 0.5202], ["C", 0.5, 0.1667, 0.5202], ["C", 0.6667, 0.5, 0.5202], ["C", 0.8333, 0.8333, 0.5202], ["C", 0.6667, 1.0, 0.5202], ["C", 0.8333, 0.3333, 0.5202], ["C", 0.0, 0.6667, 0.5202], ["C", 0.0, 0.1667, 0.5202], ["Si", 0.1667, 0.5, 0.4796], ["Si", 0.3333, 0.8333, 0.4796], ["Si", 0.1667, 1.0, 0.4796], ["Si", 0.3333, 0.3333, 0.4796], ["Si", 0.5, 0.6667, 0.4796], ["Si", 0.5, 0.1667, 0.4796], ["Si", 0.6667, 0.5, 0.4796], ["Si", 0.8333, 0.8333, 0.4796], ["Si", 0.6667, 1.0, 0.4796], ["Si", 0.8333, 0.3333, 0.4796], ["Si", 0.0, 0.6667, 0.4796], ["Si", 0.0, 0.1667, 0.4796], ["C", 0.1667, 0.6667, 0.4661], ["C", 0.3333, 0.0, 0.4661], ["C", 0.1667, 0.1667, 0.4661], ["C", 0.3333, 0.5, 0.4661], ["C", 0.5, 0.8333, 0.4661], ["C", 0.5, 0.3333, 0.4661], ["C", 0.6667, 0.6667, 0.4661], ["C", 0.8333, 0.0, 0.4661], ["C", 0.6667, 0.1667, 0.4661], ["C", 0.8333, 0.5, 0.4661], ["C", 0.0, 0.8333, 0.4661], ["C", 0.0, 0.3333, 0.4661], ["Si", 0.1667, 0.6667, 0.4256], ["Si", 0.3333, 0.0, 0.4256], ["Si", 0.1667, 0.1667, 0.4256], ["Si", 0.3333, 0.5, 0.4256], ["Si", 0.5, 0.8333, 0.4256], ["Si", 0.5, 0.3333, 0.4256], ["Si", 0.6667, 0.6667, 0.4256], ["Si", 0.8333, 0.0, 0.4256], ["Si", 0.6667, 0.1667, 0.4256], ["Si", 0.8333, 0.5, 0.4256], ["Si", 0.0, 0.8333, 0.4256], ["Si", 0.0, 0.3333, 0.4256], ["C", 1.0, 0.5, 0.4122], ["C", 0.1667, 0.8333, 0.4122], ["C", 0.0, 0.0, 0.4122], ["C", 0.1667, 0.3333, 0.4122], ["C", 0.3333, 0.6667, 0.4122], ["C", 0.3333, 0.1667, 0.4122], ["C", 0.5, 0.5, 0.4122], ["C", 0.6667, 0.8333, 0.4122], ["C", 0.5, 1.0, 0.4122], ["C", 0.6667, 0.3333, 0.4122], ["C", 0.8333, 0.6667, 0.4122], ["C", 0.8333, 0.1667, 0.4122], ["Si", 1.0, 0.5, 0.3716], ["Si", 0.1667, 0.8333, 0.3716], ["Si", 0.0, 0.0, 0.3716], ["Si", 0.1667, 0.3333, 0.3716], ["Si", 0.3333, 0.6667, 0.3716], ["Si", 0.3333, 0.1667, 0.3716], ["Si", 0.5, 0.5, 0.3716], ["Si", 0.6667, 0.8333, 0.3716], ["Si", 0.5, 1.0, 0.3716], ["Si", 0.6667, 0.3333, 0.3716], ["Si", 0.8333, 0.6667, 0.3716], ["Si", 0.8333, 0.1667, 0.3716], ["C", 0.1667, 0.6667, 0.3581], ["C", 0.3333, 0.0, 0.3581], ["C", 0.1667, 0.1667, 0.3581], ["C", 0.3333, 0.5, 0.3581], ["C", 0.5, 0.8333, 0.3581], ["C", 0.5, 0.3333, 0.3581], ["C", 0.6667, 0.6667, 0.3581], ["C", 0.8333, 0.0, 0.3581], ["C", 0.6667, 0.1667, 0.3581], ["C", 0.8333, 0.5, 0.3581], ["C", 0.0, 0.8333, 0.3581], ["C", 0.0, 0.3333, 0.3581], ["H", 0.1667, 0.6667, 0.3351], ["H", 0.3333, 0.0, 0.3351], ["H", 0.1667, 0.1667, 0.3351], ["H", 0.3333, 0.5, 0.3351], ["H", 0.5, 0.8333, 0.3351], ["H", 0.5, 0.3333, 0.3351], ["H", 0.6667, 0.6667, 0.3351], ["H", 0.8333, 0.0, 0.3351], ["H", 0.6667, 0.1667, 0.3351], ["H", 0.8333, 0.5, 0.3351], ["H", 0.0, 0.8333, 0.3351], ["H", 0.0, 0.3333, 0.3351], ["Si", 0.9982, 0.4961, 0.0005], ["Si", 0.1625, 0.8279, 0.9995], ["Si", 0.0015, 0.0048, 0.0015], ["Si", 0.1712, 0.3373, 0.0019], ["Si", 0.3306, 0.6606, 0.9996], ["Si", 0.3294, 0.1632, 0.9991], ["Si", 0.4979, 0.5008, 0.0005], ["Si", 0.6705, 0.8336, 0.9994], ["Si", 0.4976, 0.001, 0.9993], ["Si", 0.6664, 0.3276, 0.999], ["Si", 0.8364, 0.6685, 0.0001], ["Si", 0.8338, 0.1646, 0.0002], ["C", 0.166, 0.6646, 0.0132], ["C", 0.33, 0.9965, 0.0126], ["C", 0.1684, 0.1684, 0.0144], ["C", 0.3352, 0.501, 0.0153], ["C", 0.5, 0.8329, 0.0111], ["C", 0.4998, 0.3317, 0.0117], ["C", 0.6681, 0.666, 0.0129], ["C", 0.8324, 0.9986, 0.0141], ["C", 0.6662, 0.1641, 0.0136], ["C", 0.8309, 0.4982, 0.0127], ["C", 0.0008, 0.8352, 0.0135], ["C", 0.0003, 0.3315, 0.0137], ["Si", 0.1668, 0.6663, 0.0537], ["Si", 0.3323, 0.999, 0.0535], ["Si", 0.1672, 0.167, 0.0543], ["Si", 0.3336, 0.5002, 0.0547], ["Si", 0.5001, 0.8334, 0.0531], ["Si", 0.4999, 0.3329, 0.0533], ["Si", 0.6671, 0.6666, 0.0538], ["Si", 0.8328, 0.9996, 0.0542], ["Si", 0.6665, 0.1661, 0.0538], ["Si", 0.8322, 0.4994, 0.0536], ["Si", 0.0003, 0.8337, 0.054], ["Si", 1.0, 0.3329, 0.0541], ["C", 0.1667, 0.5, 0.0674], ["C", 0.3333, 0.8333, 0.0674], ["C", 0.1667, 1.0, 0.0674], ["C", 0.3333, 0.3333, 0.0674], ["C", 0.5, 0.6667, 0.0674], ["C", 0.5, 0.1667, 0.0674], ["C", 0.6667, 0.5, 0.0674], ["C", 0.8333, 0.8333, 0.0674], ["C", 0.6667, 1.0, 0.0674], ["C", 0.8333, 0.3333, 0.0674], ["C", 0.0, 0.6667, 0.0674], ["C", 0.0, 0.1667, 0.0674], ["Si", 0.1667, 0.5, 0.108], ["Si", 0.3333, 0.8333, 0.108], ["Si", 0.1667, 1.0, 0.108], ["Si", 0.3333, 0.3333, 0.108], ["Si", 0.5, 0.6667, 0.108], ["Si", 0.5, 0.1667, 0.108], ["Si", 0.6667, 0.5, 0.108], ["Si", 0.8333, 0.8333, 0.108], ["Si", 0.6667, 1.0, 0.108], ["Si", 0.8333, 0.3333, 0.108], ["Si", 0.0, 0.6667, 0.108], ["Si", 0.0, 0.1667, 0.108], ["C", 0.1667, 0.6667, 0.1215], ["C", 0.3333, 0.0, 0.1215], ["C", 0.1667, 0.1667, 0.1215], ["C", 0.3333, 0.5, 0.1215], ["C", 0.5, 0.8333, 0.1215], ["C", 0.5, 0.3333, 0.1215], ["C", 0.6667, 0.6667, 0.1215], ["C", 0.8333, 0.0, 0.1215], ["C", 0.6667, 0.1667, 0.1215], ["C", 0.8333, 0.5, 0.1215], ["C", 0.0, 0.8333, 0.1215], ["C", 0.0, 0.3333, 0.1215], ["Si", 0.1667, 0.6667, 0.162], ["Si", 0.3333, 0.0, 0.162], ["Si", 0.1667, 0.1667, 0.162], ["Si", 0.3333, 0.5, 0.162], ["Si", 0.5, 0.8333, 0.162], ["Si", 0.5, 0.3333, 0.162], ["Si", 0.6667, 0.6667, 0.162], ["Si", 0.8333, 0.0, 0.162], ["Si", 0.6667, 0.1667, 0.162], ["Si", 0.8333, 0.5, 0.162], ["Si", 0.0, 0.8333, 0.162], ["Si", 0.0, 0.3333, 0.162], ["C", 1.0, 0.5, 0.1753], ["C", 0.1667, 0.8333, 0.1753], ["C", 0.0, 0.0, 0.1753], ["C", 0.1667, 0.3333, 0.1753], ["C", 0.3333, 0.6667, 0.1753], ["C", 0.3333, 0.1667, 0.1753], ["C", 0.5, 0.5, 0.1753], ["C", 0.6667, 0.8333, 0.1753], ["C", 0.5, 1.0, 0.1753], ["C", 0.6667, 0.3333, 0.1753], ["C", 0.8333, 0.6667, 0.1753], ["C", 0.8333, 0.1667, 0.1753], ["Si", 1.0, 0.5, 0.2159], ["Si", 0.1667, 0.8333, 0.2159], ["Si", 0.0, 0.0, 0.2159], ["Si", 0.1667, 0.3333, 0.2159], ["Si", 0.3333, 0.6667, 0.2159], ["Si", 0.3333, 0.1667, 0.2159], ["Si", 0.5, 0.5, 0.2159], ["Si", 0.6667, 0.8333, 0.2159], ["Si", 0.5, 1.0, 0.2159], ["Si", 0.6667, 0.3333, 0.2159], ["Si", 0.8333, 0.6667, 0.2159], ["Si", 0.8333, 0.1667, 0.2159], ["C", 0.1667, 0.6667, 0.2295], ["C", 0.3333, 0.0, 0.2295], ["C", 0.1667, 0.1667, 0.2295], ["C", 0.3333, 0.5, 0.2295], ["C", 0.5, 0.8333, 0.2295], ["C", 0.5, 0.3333, 0.2295], ["C", 0.6667, 0.6667, 0.2295], ["C", 0.8333, 0.0, 0.2295], ["C", 0.6667, 0.1667, 0.2295], ["C", 0.8333, 0.5, 0.2295], ["C", 0.0, 0.8333, 0.2295], ["C", 0.0, 0.3333, 0.2295], ["H", 0.1667, 0.6667, 0.2524], ["H", 0.3333, 0.0, 0.2524], ["H", 0.1667, 0.1667, 0.2524], ["H", 0.3333, 0.5, 0.2524], ["H", 0.5, 0.8333, 0.2524], ["H", 0.5, 0.3333, 0.2524], ["H", 0.6667, 0.6667, 0.2524], ["H", 0.8333, 0.0, 0.2524], ["H", 0.6667, 0.1667, 0.2524], ["H", 0.8333, 0.5, 0.2524], ["H", 0.0, 0.8333, 0.2524], ["H", 0.0, 0.3333, 0.2524], ["O", 0.7607, 0.2734, 0.8242], ["Si", 0.2253, 0.2707, 0.6442], ["O", 0.1324, 0.1918, 0.7567], ["O", 0.0321, 0.0291, 0.8639], ["Ga", 0.8571, 0.8733, 0.6451], ["Ga", 0.4738, 0.6311, 0.6415], ["Si", 0.7715, 0.4217, 0.8354], ["O", 0.8509, 0.7323, 0.8711], ["Ga", 0.4041, 0.5374, 0.8635], ["O", 0.4964, 0.5327, 0.7333], ["O", 0.1507, 0.3273, 0.6214], ["Ga", 0.4609, 0.4647, 0.6927], ["O", 0.778, 0.9131, 0.9108], ["Si", 0.1741, 0.2606, 0.7897], ["O", 0.8274, 0.661, 0.6229], ["O", 0.6401, 0.4344, 0.8207], ["Si", 0.5388, 0.0707, 0.6569], ["Ga", 0.8686, 0.3303, 0.6441], ["Ga", 0.011, 0.9553, 0.8289], ["Si", 0.3279, 0.5117, 0.9428], ["O", 0.3553, 0.3211, 0.7875], ["O", 0.6223, 0.9403, 0.8101], ["O", 0.6618, 0.3, 0.9636], ["O", 0.3269, 0.3562, 0.924], ["O", 0.4429, 0.0904, 0.8188], ["O", 0.6595, 0.1061, 0.7618], ["O", 0.5523, 0.672, 0.6777], ["O", 0.3197, 0.6328, 0.9654], ["Si", 0.0387, 0.8436, 0.7024], ["Ga", 0.7239, 0.2379, 0.8917], ["O", 0.7498, 0.4071, 0.8716], ["O", 0.823, 0.9827, 0.6741], ["O", 0.5269, 0.0225, 0.6236], ["O", 0.0986, 0.8647, 0.8065], ["O", 0.1107, 0.1588, 0.6686], ["O", 0.8308, 0.1569, 0.9653], ["O", 0.6067, 0.437, 0.6793], ["Ga", 0.619, 0.09, 0.8288], ["O", 0.9271, 0.5614, 0.8313], ["O", 0.5279, 0.1537, 0.7178], ["O", 0.355, 0.6436, 0.7603], ["O", 0.5395, 0.2736, 0.7659], ["O", 0.0402, 0.1596, 0.9185], ["O", 0.2465, 0.7314, 0.8076], ["Ga", 0.9908, 0.6631, 0.6435], ["O", 0.6703, 0.546, 0.9201], ["Si", 0.5066, 0.6801, 0.7475], ["Ga", 0.2965, 0.9244, 0.7981], ["Ga", 0.4226, 0.341, 0.7491], ["O", 0.8625, 0.9794, 0.7645], ["O", 0.8523, 0.6869, 0.9644], ["O", 0.0183, 0.8809, 0.9234], ["O", 0.9963, 0.9948, 0.6214], ["O", 0.9945, 0.9354, 0.7244], ["Si", 0.9908, 0.068, 0.74], ["O", 0.9911, 0.6897, 0.717], ["O", 0.4922, 0.4346, 0.871], ["O", 0.5302, 0.5111, 0.622], ["Si", 0.9978, 0.7514, 0.9435], ["Si", 0.5832, 0.1563, 0.9428], ["O", 0.5163, 0.9327, 0.6755], ["O", 0.0048, 0.5817, 0.7679], ["O", 0.5489, 0.2333, 0.9142], ["O", 0.9964, 0.5017, 0.6217], ["Ga", 0.8638, 0.0359, 0.9431], ["O", 0.6173, 0.7449, 0.7755], ["O", 0.3694, 0.99, 0.7626], ["Ga", 0.4925, 0.2782, 0.8051], ["Si", 0.9636, 0.1549, 0.6814], ["Ga", 0.9338, 0.9012, 0.8912], ["Ga", 0.6312, 0.9246, 0.8922], ["O", 0.9818, 0.4873, 0.9665], ["O", 0.1432, 0.8078, 0.6246], ["O", 0.1972, 0.3515, 0.9668], ["O", 0.9677, 0.6206, 0.9194], ["O", 0.9496, 0.1497, 0.7164], ["O", 0.4214, 0.1196, 0.6622], ["Si", 0.5246, 0.1219, 0.7515], ["Ga", 0.6207, 0.7808, 0.8289], ["O", 0.6487, 0.0734, 0.8675], ["O", 0.5596, 0.7719, 0.8668], ["O", 0.489, 0.5211, 0.9655], ["O", 0.0989, 0.1289, 0.8107], ["O", 0.1377, 0.8058, 0.9642], ["O", 0.835, 0.1758, 0.6214], ["Ga", 0.8103, 0.7847, 0.7785], ["O", 0.6963, 0.8386, 0.9638], ["O", 0.9195, 0.3304, 0.9022], ["O", 0.182, 0.4838, 0.9223], ["O", 0.8557, 0.4949, 0.6639], ["Ga", 0.4962, 0.382, 0.9076], ["O", 0.4613, 0.6352, 0.9207], ["Ga", 0.2992, 0.5913, 0.7978], ["O", 0.3356, 0.4198, 0.6623], ["Ga", 0.1835, 0.1888, 0.9458], ["O", 0.4909, 0.0195, 0.964], ["O", 0.6944, 0.2129, 0.6684], ["O", 0.9525, 0.8021, 0.6708], ["Ga", 0.0098, 0.4744, 0.9299], ["O", 0.6751, 0.338, 0.6208], ["O", 0.7943, 0.4241, 0.729], ["Ga", 0.6761, 0.4811, 0.642], ["Ga", 0.359, 0.1109, 0.6978], ["O", 0.2088, 0.4265, 0.865], ["O", 0.5935, 0.8288, 0.7284], ["O", 0.3152, 0.1547, 0.9642], ["Ga", 0.107, 0.3259, 0.8956], ["O", 0.8129, 0.8259, 0.8168], ["O", 0.8022, 0.6441, 0.7579], ["O", 0.6737, 0.8133, 0.6247], ["O", 0.3456, 0.663, 0.6234], ["Ga", 0.676, 0.9535, 0.7703], ["Ga", 0.8099, 0.5815, 0.8926], ["Ga", 0.7224, 0.361, 0.694], ["O", 0.0087, 0.032, 0.9665], ["Ga", 0.0451, 0.6618, 0.8029], ["O", 0.2093, 0.9324, 0.7001], ["Ga", 0.627, 0.6728, 0.9403], ["Ga", 0.6258, 0.866, 0.6891], ["O", 0.1608, 0.401, 0.7952], ["Si", 0.8999, 0.5813, 0.743], ["O", 0.4428, 0.6094, 0.8238], ["O", 0.3569, 0.2763, 0.7131], ["O", 0.657, 0.0835, 0.921], ["O", 0.9707, 0.3007, 0.6724], ["O", 0.3081, 0.2076, 0.624]]}, "definitions": "The barrier for holes is the channel's valence edge less the insulator's, and that for electrons is the insulator's conduction edge less the channel's. By our own rule, the glass's valence edge passes over one filled level for every 20 anions, which in oxides usually puts it 0.2 to 0.7 eV under the highest, and with nitrogen can put it further. Its conduction edge passes over up to as many empty levels that are spread over fewer than ten atoms.", "run_times": ["r²SCAN and HSE06 on the channel's crystal (8 atoms): 8 s on 16 vCPUs (Intel Xeon).", "melt, quench and vibrations of the glass with PET-MAD, 6 runs (122 atoms): 1,129 to 1,487 s each on 4 vCPUs (Intel Xeon).", "r²SCAN relaxation of the glass in the DFT code, 6 runs (122 atoms): 143 to 1,063 s each on 16 vCPUs (AMD EPYC, Intel Xeon).", "levels of the glass in the DFT code, once with HSE06 and twice with dielectric-dependent PBE0, 6 runs (122 atoms): 358 to 1,308 s each on 16 vCPUs (AMD EPYC, Intel Xeon).", "melt and quench of the insulator on the channel with PET-MAD, 10 runs (294 atoms): 701 to 1,653 s each on 16 vCPUs (AMD EPYC, Intel Xeon).", "r²SCAN relaxation of the stack in the DFT code, 10 runs (390 atoms): 196 to 499 s each on 16 vCPUs (AMD EPYC, Intel Xeon)."]}